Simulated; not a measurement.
{"formula": "In2S", "space_group": "P31m", "property": "Seebeck coefficient against doping and temperature", "of": {"carriers": "electrons"}, "method": {"name": "Boltzmann equation at a constant relaxation time, on r²SCAN's bands with spin–orbit coupling and without rVV10", "program": "The DFT code and BoltzTraP2 26.3.1", "known_error": "In our tests on six undoped semimetals at 300 K, it had the wrong sign in four, and missed the measured coefficients by 9 to 177 μV/K. In later tests with the DFT code on ScAs and WSi₂, whose bands overlap by over 1 eV, it had the right signs, and missed their small coefficients by up to 7 μV/K. Our only test on a doped crystal whose bands overlap by over 0.1 eV in r²SCAN was Cu₃SbSe₄, which is really a semiconductor, and there it missed measured coefficients by up to 340 μV/K."}, "notes": ["BoltzTraP2 interpolated the bands from 739 k-points that symmetry leaves distinct, and misses further points near the edges by about 9 meV.", "Each mass is that of one parabolic band with as many electrons and the same conductivity or Seebeck coefficient. Those are of the electrons alone, and count the undoped crystal's own among them.", "The values without an axis are for grains of all orientations side by side.", "While one sign of carrier conducts, the coefficient depends on how the relaxation time changes with energy, and not on its length. The second set of values has scattering in proportion to the density of states, which in doped crystals missed measurements by more, nearly always falling short, and sometimes had the wrong sign. Among undoped semimetals it had the measured sign in CoSi, NbP, NbAs, TaAs and ScAs, but on r²SCAN's bands not in Fe₂VAl.", "Doping only moves the Fermi level in the static crystal's bands, which is crude at 10²¹ per cm³. Phonon drag and polarons are left out, and whether the crystal can be so doped or so heated isn't calculated."], "caution": "Some of these results are doubtful; see the notes after them.", "values": {"net_doping_per_cm3": [1e+18, 1e+19, 1e+20, 1e+21], "seebeck_coefficient_microvolt_per_K": {"300 K": [53, 53, 44, -40], "600 K": [54, 53, 39, -69], "900 K": [44, 43, 30, -77]}, "seebeck_coefficient_with_scattering_by_density_of_states_microvolt_per_K": {"300 K": [27, 25, 12, -10], "600 K": [29, 28, 19, -15], "900 K": [28, 28, 23, -15]}, "seebeck_coefficient_by_axis_microvolt_per_K": {"a": {"300 K": [66, 66, 64, -40], "600 K": [74, 74, 64, -66], "900 K": [67, 66, 57, -65]}, "c": {"300 K": [9, 7, -11, -40], "600 K": [-5, -7, -27, -73], "900 K": [-16, -18, -34, -93]}}, "conductivity_over_relaxation_time_1e18_per_ohm_m_s": {"300 K": [35, 34, 30, 64], "600 K": [41, 41, 38, 62], "900 K": [52, 52, 50, 65]}, "conductivity_over_relaxation_time_by_axis_1e18_per_ohm_m_s": {"a": {"300 K": [40, 40, 33, 54], "600 K": [46, 46, 41, 53], "900 K": [56, 56, 53, 57]}, "c": {"300 K": [23, 23, 23, 84], "600 K": [32, 32, 32, 80], "900 K": [43, 43, 44, 80]}}, "undoped_seebeck_coefficient_microvolt_per_K": {"300 K": 53, "600 K": 54, "900 K": 44}, "undoped_seebeck_coefficient_with_scattering_by_density_of_states_microvolt_per_K": {"300 K": 27, "600 K": 29, "900 K": 29}, "undoped_seebeck_coefficient_by_axis_microvolt_per_K": {"a": {"300 K": 66, "600 K": 74, "900 K": 67}, "c": {"300 K": 9, "600 K": -5, "900 K": -16}}, "undoped_conductivity_over_relaxation_time_1e18_per_ohm_m_s": {"300 K": 35, "600 K": 41, "900 K": 52}, "undoped_conductivity_over_relaxation_time_by_axis_1e18_per_ohm_m_s": {"a": {"300 K": 40, "600 K": 46, "900 K": 56}, "c": {"300 K": 23, "600 K": 32, "900 K": 43}}, "undoped_carriers_of_each_sign_per_cm3": {"300 K": 1.6e+20, "600 K": 2.2e+20, "900 K": 3.1e+20}, "fermi_level_above_the_conduction_band_bottom_eV": {"300 K": [0.24, 0.24, 0.26, 0.47], "600 K": [0.25, 0.25, 0.27, 0.45], "900 K": [0.25, 0.26, 0.27, 0.43]}, "conductivity_mass_in_electron_masses": {"300 K": [0.44, 0.44, 0.44, 0.44], "600 K": [0.44, 0.44, 0.44, 0.47], "900 K": [0.46, 0.46, 0.46, 0.49]}, "seebeck_mass_in_electron_masses": {"300 K": [0.84, 0.85, 0.91, 1.3], "600 K": [1.0, 1.0, 1.0, 1.4], "900 K": [1.2, 1.2, 1.2, 1.4]}, "highest_power_factor_over_relaxation_time_1e10_W_per_m_K2_s": {"300 K": 11, "600 K": 30, "900 K": 38}, "doping_at_that_power_factor_per_cm3": {"300 K": 8e+20, "600 K": 1e+21, "900 K": 1e+21}, "seebeck_coefficient_at_that_power_factor_microvolt_per_K": {"300 K": -48, "600 K": -69, "900 K": -77}, "overlap_of_these_bands_eV": 0.33}, "structure": {"cell": {"a": 6.62, "c": 5.867}, "sites": [["In", "3c", 0.2916, 0, 0], ["In", "3c", 0.6303, 0, 0.4122], ["S", "1a", 0, 0, 0.5993], ["S", "2b", "1/3", "2/3", 0.7488]], "relaxed_in": "r²SCAN+rVV10", "starting_structure": "a guess, made by putting other elements into another crystal's structure, and relaxing or resizing it with learned potentials"}, "ground_state": {"method": "r²SCAN+rVV10", "program": "dft", "energy_above_hull_meV_per_atom": 79, "magnetic_order": "none"}, "notes_on_the_results": {"notes": ["The undoped crystal's own electrons and holes change the coefficient by 10 μV/K or more up to 10²⁰ per cm³ at 300 K, up to 10²⁰ at 600 K and up to 10²¹ at 900 K, and the second set's often at heavier doping and lower temperature too. Those values, of which some even have their sign reversed, hang on the overlap, and on giving electrons and holes the same relaxation time. r²SCAN can close a real gap. HSE06 gives these bands no gap.", "The bands have an overlap of 0.33 eV, against an overlap of 0.32 eV without spin–orbit coupling. A narrow gap or an overlap can change much with the method, and these results with it.", "Within 0.3 eV of their bottom, the conduction bands have minima at Γ (one valley).", "If the real crystal has a gap, even HSE06 may leave it too narrow or closed, since the structure was relaxed without one, which can move the bonds that set it.", "The undoped values hang on the overlap, and the coefficient above all on the assumption that electrons and holes have the same relaxation time.", "The highest power factor is sought among the dopings of 10¹⁷ to 10²¹ per cm³ that give the coefficient the carriers' own sign, and leave the Fermi level within 0.5 eV of the overlap. At 600 and 900 K it is still rising at one of those limits. At 300, 600 and 900 K its coefficient is under 100 μV/K in size, so the carriers' own conduction of heat would leave a poor thermoelectric.", "The remaining notes are on the crystal's structure and ground state.", "The crystal's relaxation began in space group P3 with 9 atoms in the primitive cell, and ended within 0.03 Å of the higher symmetry of space group P31m."]}, "run_times": {"this_property": ["r²SCAN single point (9 atoms, 4×4×4 k-mesh): 6 s on 4 vCPUs (AMD EPYC).", "r²SCAN single point (9 atoms, 486 k-points): 9 s on 16 vCPUs (AMD EPYC).", "r²SCAN single point with band energies, 3 runs (9 atoms, 243 k-points): from 9 s (bands at 79 k-points) to 30 s (bands at 710 k-points) on 16 vCPUs (AMD EPYC), summing to 57 s.", "r²SCAN single point with band energies (9 atoms, 243 k-points, bands at 38 k-points): 13 s on 4 vCPUs (AMD EPYC).", "r²SCAN+SOC single point with band energies, 4 runs (9 atoms, 300 k-points): from 29 s (bands at 36 k-points) to 68 s (bands at 216 k-points) on 16 vCPUs (AMD EPYC), summing to 3.6 min.", "BoltzTraP2, band interpolation and Boltzmann transport (9 atoms, 16 bands, 739 irreducible k-points): 30 s on 4 vCPUs (AMD EPYC).", "BoltzTraP2, band interpolation and search for valleys (9 atoms, 16 bands, 739 irreducible k-points): 22 s on 4 vCPUs (AMD EPYC).", "Together these used 80 vCPU-minutes."]}}